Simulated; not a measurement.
{"formula": "CsCaSmCl6", "space_group": "P-31c", "property": "refractive index and optical absorption", "method": {"name": "r²SCAN+rVV10 by independent particles, moved to HSE06's gap, without excitons, local fields, phonons or spin–orbit coupling", "program": "our DFT code", "known_error": "We have no test with 4f electrons held in the core, and in our tests on 54 other crystals with direct gaps over 1.2 eV, it missed the refractive index measured below the gap by 3% on average."}, "notes": ["The 4f electrons of Sm are held in the core, so every transition from or to them is missing, and the real crystal can absorb light below these onsets.", "The onsets rest on HSE06's gap, which is too narrow in such halides, and leave out excitons, which lower a real edge and so take back part of that error. In our tests on five, that gap lay from 1.5 eV under the measured edge of absorption to 0.3 above it.", "Coordinates of k are in the reciprocal axes of the conventional cell.", "The remaining notes are on the crystal's structure and ground state.", "Sm is calculated as trivalent, with its 4f electrons held in the core, so their moment and levels are left out. Its PAW file is pslibrary's, regenerated with an added f projector that was set by agreement with VASP.", "Sm's empty 4f level may really lie below the conduction band, and narrow the gap.", "The gap in r²SCAN+rVV10 is usually too narrow, unless a real 4f level lies inside it."], "structure": {"cell": {"a": 7.159, "c": 14.425}, "sites": [["Cs", "2b", 0, 0, 0], ["Ca", "2c", "1/3", "2/3", 0.25], ["Sm", "2d", "2/3", "1/3", 0.25], ["Cl", "12i", 0.0026, 0.3869, 0.6419]], "relaxed_in": "r²SCAN+rVV10", "starting_structure": "a calculated one from the Alexandria database"}, "values": {"refractive_index_at_long_wavelengths": 1.61, "electronic_permittivity": 2.6, "refractive_index_at_589_nm": 1.63, "birefringence_at_long_wavelengths": 0.005, "birefringence_at_589_nm": 0.005, "abbe_number": 43, "onset_of_direct_absorption_at_1_per_μm_eV": 6.83, "onset_above_band_gap_eV": 0.03, "onset_of_direct_absorption_at_10_per_μm_eV": 6.9, "direct_absorption_at_589_nm_per_μm": 0, "efficiency_of_an_ideal_solar_cell_0.5_μm_thick_by_direct_absorption_percent": 0.0}, "ground_state": {"method": "r²SCAN+rVV10", "program": "our DFT code", "energy_above_hull_meV_per_atom": 58, "magnetic_order_without_4f_moments": "none"}, "notes_on_the_results": {"notes": ["Every transition is moved up by 0.90 eV, which makes the least direct gap 6.83 eV, as in HSE06. The band gap in HSE06 is 6.79 eV, and without phonons nothing is absorbed between the two.", "The transition across r²SCAN+rVV10's least direct gap, at a point near k = (0.67, −0.33, 0.22), is weak: its Kane energy 2|p|²/m is 0.05 eV, as a mean over polarisations (0.00 across c and 0.15 along c). Several states lie at each end, and the Kane energy is summed over those at one end. The first transition at that point whose mean Kane energy is 1 eV or more lies 0.28 eV higher. But absorption is strong just above that gap, so the transition across the least direct gap doesn't describe the edge.", "The polarisations' onsets lie close together: their spread, from where one reaches 1 per μm to where all do, is 0.01 eV.", "Up to 14 eV, the mean ε₂, smoothed by 0.1 eV, has 5 peaks, of which the lowest in energy and the most prominent are 4.2 at 7.2 eV, 3.8 at 8.6 eV, 3.7 at 10.0 eV and 2.1 at 12.9 eV."]}, "run_times": {"this_property": ["Our DFT code, HSE06 single point with band energies (18 atoms, 12 k-points, bands at 4 k-points): 2.5 min on 16 vCPUs (Intel Xeon).", "Our DFT code, r²SCAN+rVV10 single point with independent-particle optics (18 atoms, 32 k-points, 210 bands, k·p interpolation between the k-points): 2.0 min on 4 vCPUs (Intel Xeon).", "Our DFT code, r²SCAN+rVV10 single point with independent-particle optics (18 atoms, 32 k-points, 1 k-point for the optics, 86 empty bands): 67 s on 4 vCPUs (Intel Xeon).", "Together these used 53 vCPU-minutes."]}}